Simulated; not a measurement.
{"material": "monolayer GeSe on Ir(100)", "family": "contacts to monolayer semiconductors", "design": {"channel": "GeSe", "contact": "Ir", "face": "(100)"}, "system": "monolayer GeSe on Ir(100)", "channel": "GeSe", "contact": "Ir", "contact_structure": "fcc", "contact_face": "(100)", "method": "One unstrained sheet on a slab of the contact, relaxed in r²SCAN+rVV10 by our DFT code, with 0.1 eV of Gaussian smearing, from a structure that the learned potential PET-MAD had chosen and relaxed. The Fermi level and the electrostatic potential are from r²SCAN+rVV10 single points in our DFT code. The work of separation is from r²SCAN+rVV10 single points on the whole and its two parts, in our DFT code. The free sheet's HSE06 band edges, from our DFT code, with corrections for spin–orbit coupling and the k-mesh from r²SCAN+rVV10 in VASP 6.6.1 (our patched build), are placed by the electrostatic potential at the sheet's innermost atoms. The values are the cells' weighted mean.", "check_against_measurements": {"summary": "Against published spectra of 18 monolayers on clean conductors (such as those of Bruix et al.), hole barriers were 0.20 eV off (root mean square, and 0.64 at worst), and the change from one channel to another 0.13 eV off, while three monolayer transistors' electron barriers (Xing et al. and Liu et al.) were 0.16 to 0.63 eV under the calculated ones. The change from one contact to another is much less sure: in those spectra it was 0.23 eV off, no better than predicting no change (0.20), and in devices, mostly of thicker flakes that were calculated as one sheet, it was 0.34 eV off against 0.42, a gain that rests on one laboratory's series, with only 5 of 14 large calculated changes measured at half their size or more. One more measured contact gave no result, as its relaxation didn't settle. A later comparison, with one spectrum each of MoSSe, WSSe, PtTe₂, phosphorene, arsenene and PbI₂ (such as that of Sakano et al.), was worse: their hole barriers were 0.38 eV off (0.73 for phosphorene), and a change of channel 0.41 eV, against 0.73 for predicting none. Beyond those, only the dichalcogenides of Mo and W, PtSe₂, InSe and GaSe were compared. The other properties, the metallic compounds and most of the other contacts weren't.", "properties": {"electron barrier": {"bar": "missed, with an error of 0.23 eV in a change of contact in spectra, against 0.20 for predicting no change, though it met the bar in devices and, over all the spectra, for a change of channel", "least_change_taken_as_resolved": "0.45 eV"}, "hole barrier": {"bar": "missed, with an error of 0.23 eV in a change of contact in spectra, against 0.20 for predicting no change, though it met the bar in devices and, over all the spectra, for a change of channel", "least_change_taken_as_resolved": "0.45 eV"}}, "failed": {"a barrier's change between two contacts, against spectra": "an error in a change of 0.23 eV, against a bar of 0.40 and 0.20 for predicting no change, though it beat that against devices"}}, "limits": "This is an ideal, clean and static contact to an undoped sheet, unlike a metal that is evaporated straight onto one. The free sheet's edges are moved rigidly, which leaves out the contact's screening of the gap and the mixing of their states. Barriers read from transistors can be far lower. Only pure Fe, Co and Ni have spin, and no charge density wave is looked for, though a contact's free top layer can relax into one. The sheet can shift one thin slab's work function by up to about 0.3 eV.", "caution": "Some of these results are doubtful; see the notes after them.", "definitions": "The electron barrier is the sheet's conduction edge less the Fermi level, and the hole barrier the Fermi level less its valence edge. The spacing is between the two facing planes of atoms. Each element of the sheet's lower face counts as a plane of its own, and the spacing is to the mean height of whichever lies lower. The work of separation parts the two without letting either relax.", "free_sheet": {"structure": "puckered", "lattice_A": [3.768, 4.628], "ionisation_energy_eV": 5.114, "electron_affinity_eV": 3.244}, "values": {"electron_barrier_eV": 0.555, "hole_barrier_eV": 1.315, "work_function_of_slab_underside_eV": 5.743, "vacuum_level_change_on_adding_sheet_eV": -1.754, "rigid_work_of_separation_J_per_m2": 3.649, "spacing_between_outer_planes_A": 1.708}, "cells": [{"contact_thickness": "5 planes", "contact_strains": [0.0331, -0.0154], "area_A2": 52.32, "weight": 0.5, "values": {"electron_barrier_eV": 0.558, "hole_barrier_eV": 1.312, "work_function_of_slab_underside_eV": 5.749, "vacuum_level_change_on_adding_sheet_eV": -1.757, "rigid_work_of_separation_J_per_m2": 3.636, "spacing_between_outer_planes_A": 1.709}, "largest_force_eV_per_A": 0.02, "structure_from_learned_potential": {"cell_A": [[3.768, 4.628, 0.0], [-7.537, 4.628, 0.0], [0.0, 0.0, 26.339]], "symbols": ["Ge", "Ge", "Se", "Se", "Ge", "Ge", "Se", "Se", "Ge", "Ge", "Se", "Se", "Ir", "Ir", "Ir", "Ir", "Ir", "Ir", "Ir", "Ir", "Ir", "Ir", "Ir", "Ir", "Ir", "Ir", "Ir", "Ir", "Ir", "Ir", "Ir", "Ir", "Ir", "Ir", "Ir", "Ir", "Ir", "Ir", "Ir", "Ir", "Ir", "Ir", "Ir", "Ir", "Ir", "Ir", "Ir"], "positions_A": [[-3.451, 4.852, 16.156], [-1.76, 6.142, 19.339], [-3.679, 4.725, 18.643], [-1.644, 7.264, 17.082], [0.052, -0.626, 16.758], [1.882, 1.677, 19.178], [-0.092, 0.061, 19.175], [1.89, 2.394, 16.706], [-0.417, 4.334, 16.109], [1.429, 6.104, 19.093], [-0.259, 4.221, 18.556], [1.922, 6.378, 16.645], [1.122, 5.323, 14.564], [0.54, 2.655, 14.56], [0.019, 0.013, 14.463], [-1.657, 6.064, 14.959], [-2.173, 3.317, 14.713], [-4.305, 6.609, 14.595], [-4.878, 3.967, 14.442], [-1.077, 1.653, 12.668], [2.153, 3.636, 12.668], [-5.922, 5.62, 12.668], [-3.768, 2.314, 12.668], [-0.538, 4.297, 12.668], [-2.692, 7.603, 12.668], [-3.23, 4.958, 12.668], [0.538, 2.644, 10.746], [3.768, 4.628, 10.746], [-4.307, 6.611, 10.746], [-2.153, 3.306, 10.746], [1.077, 5.289, 10.746], [-4.845, 3.967, 10.746], [-1.615, 5.95, 10.746], [2.153, 3.636, 8.81], [-5.922, 5.62, 8.81], [-2.692, 7.603, 8.81], [-0.538, 4.297, 8.81], [-1.077, 1.653, 8.81], [-3.23, 4.958, 8.81], [-3.768, 2.314, 8.81], [0.0, 0.0, 7.0], [-4.307, 6.611, 7.0], [-4.845, 3.967, 7.0], [1.077, 5.289, 7.0], [0.538, 2.644, 7.0], [-1.615, 5.95, 7.0], [-2.153, 3.306, 7.0]]}, "structure_after_dft": {"cell_A": [[3.768, 4.628, 0.0], [-7.537, 4.628, 0.0], [0.0, 0.0, 26.339]], "symbols": ["Ge", "Ge", "Se", "Se", "Ge", "Ge", "Se", "Se", "Ge", "Ge", "Se", "Se", "Ir", "Ir", "Ir", "Ir", "Ir", "Ir", "Ir", "Ir", "Ir", "Ir", "Ir", "Ir", "Ir", "Ir", "Ir", "Ir", "Ir", "Ir", "Ir", "Ir", "Ir", "Ir", "Ir", "Ir", "Ir", "Ir", "Ir", "Ir", "Ir", "Ir", "Ir", "Ir", "Ir", "Ir", "Ir"], "positions_A": [[-3.452, 4.845, 16.122], [-1.805, 6.098, 19.33], [-3.673, 4.652, 18.614], [-1.574, 7.254, 17.078], [0.099, -0.81, 16.691], [1.916, 1.617, 19.179], [-0.045, 0.03, 19.088], [1.861, 2.399, 16.77], [-0.407, 4.311, 16.1], [1.492, 6.135, 19.003], [-0.208, 4.265, 18.57], [2.038, 6.359, 16.575], [1.12, 5.286, 14.545], [0.519, 2.648, 14.514], [0.023, 0.016, 14.462], [-1.644, 6.046, 14.971], [-2.188, 3.316, 14.67], [-4.284, 6.606, 14.588], [-4.882, 3.972, 14.417], [-1.077, 1.653, 12.66], [2.153, 3.636, 12.66], [-5.922, 5.62, 12.66], [-3.768, 2.314, 12.66], [-0.538, 4.297, 12.66], [-2.692, 7.603, 12.66], [-3.23, 4.958, 12.66], [0.538, 2.644, 10.765], [3.768, 4.628, 10.765], [-4.307, 6.611, 10.765], [-2.153, 3.306, 10.765], [1.077, 5.289, 10.765], [-4.845, 3.967, 10.765], [-1.615, 5.95, 10.765], [2.153, 3.636, 8.827], [-5.922, 5.62, 8.827], [-2.692, 7.603, 8.827], [-0.538, 4.297, 8.827], [-1.077, 1.653, 8.827], [-3.23, 4.958, 8.827], [-3.768, 2.314, 8.827], [0.0, 0.0, 7.033], [-4.307, 6.611, 7.033], [-4.845, 3.967, 7.033], [1.077, 5.289, 7.033], [0.538, 2.644, 7.033], [-1.615, 5.95, 7.033], [-2.153, 3.306, 7.033]]}}, {"contact_thickness": "6 planes", "contact_strains": [0.0331, -0.0154], "area_A2": 52.32, "weight": 0.5, "values": {"electron_barrier_eV": 0.553, "hole_barrier_eV": 1.317, "work_function_of_slab_underside_eV": 5.737, "vacuum_level_change_on_adding_sheet_eV": -1.75, "rigid_work_of_separation_J_per_m2": 3.663, "spacing_between_outer_planes_A": 1.706}, "largest_force_eV_per_A": 0.022, "structure_from_learned_potential": {"cell_A": [[3.768, 4.628, 0.0], [-7.537, 4.628, 0.0], [0.0, 0.0, 28.262]], "symbols": ["Ge", "Ge", "Se", "Se", "Ge", "Ge", "Se", "Se", "Ge", "Ge", "Se", "Se", "Ir", "Ir", "Ir", "Ir", "Ir", "Ir", "Ir", "Ir", "Ir", "Ir", "Ir", "Ir", "Ir", "Ir", "Ir", "Ir", "Ir", "Ir", "Ir", "Ir", "Ir", "Ir", "Ir", "Ir", "Ir", "Ir", "Ir", "Ir", "Ir", "Ir", "Ir", "Ir", "Ir", "Ir", "Ir", "Ir", "Ir", "Ir", "Ir", "Ir", "Ir", "Ir"], "positions_A": [[-5.604, 8.158, 18.076], [-3.919, 9.445, 21.262], [-5.837, 8.03, 20.563], [-3.8, 10.568, 19.005], [-2.101, 2.683, 18.679], [-0.275, 4.985, 21.098], [-2.247, 3.366, 21.097], [-0.262, 5.7, 18.625], [-2.569, 7.638, 18.031], [-0.727, 9.407, 21.015], [-2.416, 7.525, 20.478], [-0.233, 9.684, 18.568], [1.079, 5.286, 16.516], [0.505, 2.645, 16.362], [-0.04, 0.113, 16.88], [-1.612, 5.961, 16.483], [-2.135, 3.319, 16.384], [-4.326, 6.622, 16.636], [-4.798, 4.001, 16.486], [-1.077, 1.653, 14.586], [2.153, 3.636, 14.586], [-5.922, 5.62, 14.586], [-3.768, 2.314, 14.586], [-0.538, 4.297, 14.586], [-2.692, 7.603, 14.586], [-3.23, 4.958, 14.586], [0.538, 2.644, 12.678], [3.768, 4.628, 12.678], [-4.307, 6.611, 12.678], [-2.153, 3.306, 12.678], [1.077, 5.289, 12.678], [-4.845, 3.967, 12.678], [-1.615, 5.95, 12.678], [2.153, 3.636, 10.738], [-5.922, 5.62, 10.738], [-2.692, 7.603, 10.738], [-0.538, 4.297, 10.738], [-1.077, 1.653, 10.738], [-3.23, 4.958, 10.738], [-3.768, 2.314, 10.738], [0.0, 0.0, 8.81], [-4.307, 6.611, 8.81], [-4.845, 3.967, 8.81], [1.077, 5.289, 8.81], [0.538, 2.644, 8.81], [-1.615, 5.95, 8.81], [-2.153, 3.306, 8.81], [-5.922, 5.62, 7.0], [-2.692, 7.603, 7.0], [-3.23, 4.958, 7.0], [-1.077, 1.653, 7.0], [2.153, 3.636, 7.0], [-3.768, 2.314, 7.0], [-0.538, 4.297, 7.0]]}, "structure_after_dft": {"cell_A": [[3.768, 4.628, 0.0], [-7.537, 4.628, 0.0], [0.0, 0.0, 28.262]], "symbols": ["Ge", "Ge", "Se", "Se", "Ge", "Ge", "Se", "Se", "Ge", "Ge", "Se", "Se", "Ir", "Ir", "Ir", "Ir", "Ir", "Ir", "Ir", "Ir", "Ir", "Ir", "Ir", "Ir", "Ir", "Ir", "Ir", "Ir", "Ir", "Ir", "Ir", "Ir", "Ir", "Ir", "Ir", "Ir", "Ir", "Ir", "Ir", "Ir", "Ir", "Ir", "Ir", "Ir", "Ir", "Ir", "Ir", "Ir", "Ir", "Ir", "Ir", "Ir", "Ir", "Ir"], "positions_A": [[-5.61, 8.152, 18.03], [-3.962, 9.397, 21.238], [-5.825, 7.945, 20.521], [-3.727, 10.552, 18.987], [-2.048, 2.501, 18.604], [-0.223, 4.919, 21.088], [-2.192, 3.335, 20.998], [-0.286, 5.71, 18.685], [-2.561, 7.615, 18.006], [-0.658, 9.431, 20.921], [-2.36, 7.568, 20.478], [-0.126, 9.675, 18.489], [1.086, 5.285, 16.504], [0.498, 2.648, 16.332], [-0.033, 0.09, 16.874], [-1.632, 5.956, 16.429], [-2.133, 3.319, 16.374], [-4.343, 6.621, 16.57], [-4.794, 3.967, 16.467], [-1.077, 1.653, 14.569], [2.153, 3.636, 14.569], [-5.922, 5.62, 14.569], [-3.768, 2.314, 14.569], [-0.538, 4.297, 14.569], [-2.692, 7.603, 14.569], [-3.23, 4.958, 14.569], [0.538, 2.644, 12.684], [3.768, 4.628, 12.684], [-4.307, 6.611, 12.684], [-2.153, 3.306, 12.684], [1.077, 5.289, 12.684], [-4.845, 3.967, 12.684], [-1.615, 5.95, 12.684], [2.153, 3.636, 10.766], [-5.922, 5.62, 10.766], [-2.692, 7.603, 10.766], [-0.538, 4.297, 10.766], [-1.077, 1.653, 10.766], [-3.23, 4.958, 10.766], [-3.768, 2.314, 10.766], [0.0, 0.0, 8.838], [-4.307, 6.611, 8.838], [-4.845, 3.967, 8.838], [1.077, 5.289, 8.838], [0.538, 2.644, 8.838], [-1.615, 5.95, 8.838], [-2.153, 3.306, 8.838], [-5.922, 5.62, 7.045], [-2.692, 7.603, 7.045], [-3.23, 4.958, 7.045], [-1.077, 1.653, 7.045], [2.153, 3.636, 7.045], [-3.768, 2.314, 7.045], [-0.538, 4.297, 7.045]]}}], "notes_on_the_results": {"notes": ["in the first cell, the atoms of the sheet's two lowest planes lie from 1.50 to 2.48 Å over the contact's top plane, and the barriers are means over places that differ by up to 0.20 eV", "in the second cell, the atoms of the sheet's two lowest planes lie from 1.50 to 2.48 Å over the contact's top plane, and the barriers are means over places that differ by up to 0.19 eV", "a bond in the sheet has changed by over 10%, so the barriers only say where the free sheet's edges would lie"]}, "run_times": ["starting structure from the learned potential PET-MAD, 2 runs (47 to 54 atoms): 49 to 69 s each on 16 vCPUs (AMD EPYC).", "r²SCAN+rVV10 relaxation in our DFT code, 2 runs (47 to 54 atoms): 173 to 216 s each on 16 vCPUs (AMD EPYC).", "r²SCAN+rVV10 single point in our DFT code, 2 runs (47 to 54 atoms): 94 to 204 s each on 16 vCPUs (AMD EPYC).", "r²SCAN+rVV10 single points on the whole and its two parts in our DFT code, 2 runs (47 to 54 atoms): 143 to 234 s each on 16 vCPUs (AMD EPYC)."]}